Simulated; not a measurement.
{"formula": "MgGa2Te4", "space_group": "I-4", "property": "refractive index and optical absorption", "method": {"name": "r²SCAN+rVV10 by independent particles, moved to HSE06's gap, without excitons, local fields, phonons or spin–orbit coupling", "program": "dft", "known_error": "In our tests on 54 crystals with direct gaps over 1.2 eV, it missed the refractive index measured below the gap by 3% on average, while Abbe numbers were about a quarter too high, and absorption near the edge was often only half the measured."}, "notes": ["The onsets share the error of HSE06's gap. In our tests on 150 semiconductors to which it gave 1 to 4 eV, HSE06 missed the measured gap by 0.3 eV on average, and was up to about 1 eV too narrow in ionic ones.", "The remaining notes are on the crystal's structure and ground state.", "The gap in r²SCAN+rVV10 is typically 20 to 30% too narrow, by our tests.", "With spin–orbit coupling a gap in r²SCAN+rVV10 is usually too narrow, so it needn't be nearer the real one than the gap without."], "caution": "Some of these results are doubtful; see the notes after them.", "values": {"refractive_index_at_long_wavelengths": 2.79, "electronic_permittivity": 7.8, "refractive_index_at_589_nm": 3.19, "refractive_index_at_589_nm_by_polarisation": {"across c": 3.18, "along c": 3.23}, "birefringence_at_long_wavelengths": 0.019, "birefringence_at_589_nm": 0.054, "abbe_number": null, "onset_of_direct_absorption_at_1_per_μm_eV": 2.46, "onset_above_band_gap_eV": 0.28, "onset_of_direct_absorption_at_10_per_μm_eV": 2.74, "direct_absorption_at_589_nm_per_μm": 0, "efficiency_of_an_ideal_solar_cell_0.5_μm_thick_by_direct_absorption_percent": 11.4}, "structure": {"cell": {"a": 6.17, "c": 11.737}, "sites": [["Mg", "2a", 0, 0, 0], ["Ga", "2b", 0, 0, 0.5], ["Ga", "2c", 0, 0.5, 0.25], ["Te", "8g", 0.2274, 0.2487, 0.6369]], "relaxed_in": "r²SCAN+rVV10", "starting_structure": "a calculated one, made by putting other elements into a structure from the Materials Project or the Crystallography Open Database and relaxing it with the learned potential PET-OMat"}, "ground_state": {"method": "r²SCAN+rVV10", "program": "dft", "energy_above_hull_meV_per_atom": 0, "magnetic_order": "none"}, "notes_on_the_results": {"notes": ["Every transition is moved up by 0.35 eV, which makes the least direct gap 2.44 eV, as in HSE06. The band gap in HSE06 is 2.18 eV, and without phonons nothing is absorbed between the two.", "The transition across r²SCAN+rVV10's least direct gap, at Γ, is allowed: its Kane energy 2|p|²/m is 11.08 eV, as a mean over polarisations. That is summed over the 3 transitions within about 0.03 eV of the lowest.", "The polarisations' onsets lie close together: their spread, from where one reaches 1 per μm to where all do, is 0.03 eV.", "Up to 9 eV, the mean ε₂, smoothed, has peaks of 10 at 3.0 eV and 12 at 5.4 eV.", "The mean index rises by 0.5828 from 656 to 486 nm, for an Abbe number of 3.8, which doesn't count, since the crystal absorbs at or near those wavelengths.", "Sunlight (AM1.5G) offers 11.0 mA/cm² above the band gap of 2.18 eV, of which a film 500 nm thick on a mirror, with no reflection at its front, absorbs 6.6 by direct transitions. With only the radiative loss of a perfect absorber with that gap, a film's efficiency would be 11.4%.", "Spin–orbit coupling, which is left out, narrows the least direct gap by 0.32 eV, and may move the onsets by as much. A solar cell's efficiency could be far from this one."]}, "run_times": {"this_property": ["HSE06 single point with band energies (7 atoms, 4×4×4 k-mesh, bands at 3 k-points): 25 s on 16 vCPUs (AMD EPYC).", "r²SCAN+rVV10 single point with independent-particle optics, 2 runs (7 atoms, 75 k-points): 25 s (1 k-point for the optics, 15 empty bands) and 2.0 min (40 empty bands) on 4 vCPUs (AMD EPYC).", "Together these used 16 vCPU-minutes."]}}